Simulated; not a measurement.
{"material": "amorphous SiO₂/largely crystalline HfO₂ with an oxide layer of 50% La and 50% Na", "family": "dipole layers between amorphous silica and largely crystalline hafnia", "design": {"dopant": "Na", "codopant": "La", "share": 50}, "added_cations_1e14_per_cm2": {"La": 3.63, "Na": 3.63}, "method": "Learned potentials made this structure. NEP89 quenched the two films, and PET-MAD relaxed them, and then, with every mass set to 25 u, melted the middle of the stack at 5000 K, held it at 3200 K for 4.5 ps, cooled it to 1400 K in 9 ps and then to 100 K, and relaxed it. r²SCAN at 500 eV (PAW, Γ point, dipole correction) then relaxed it for up to 12 steps, towards 0.12 eV/Å. Atoms tagged 0 stayed where the potentials put them, and those tagged 2 moved as one body. The undoped stacks' and crystalline oxides' values were calculated beforehand in the DFT code, with the same PAW files. A threshold shift is the vacuum step of a blank, which is the same stack with a layer of HfO₂, less this stack's.", "check_against_measurements": "This method missed its check: for six elements, differences between mean shifts were 0.32 V off, where 0.25 was allowed and predicting no change gives 0.44. That supports a large change's direction, and not its size. The other quantities are unchecked. No measured shift was compared for Na.", "limits": "There is no silicon channel, gate metal or fixed charge, and the layer was put at the interface by hand. The potentials have no explicit long-range electrostatics. PET-MAD's energies favour large dipoles more than r²SCAN's do, so it probably exaggerates differences between layers. The slab's free faces can set its gap. The melt's height is fixed by an assumed volume for each oxide, which the added thickness mostly repeats.", "note": "This is one small glass. Its step scatters from glass to glass by 0.6 to 1.2 V, depending on the layer, so only the mean of many is a prediction. A state's shares are as the DFT code divides it among the atoms, and another division would give other shares.", "zero_of_the_shifts": "The blank only adds HfO₂ to HfO₂, which should shift nothing, yet its vacuum step lies 0.26 ± 0.05 V from that of the stack with no layer, for an unknown cause. So the zero of these shifts is unsure by about that much, and those from the blank were mostly more negative than the measured ones.", "threshold_shift_of_all_cells_V": {"mean": -1.167, "standard_error": 0.083, "cells": 125, "mean_from_the_stack_with_no_layer": -0.897}, "r2SCAN": {"vacuum_step_hafnia_less_silica_eV": 0.461, "slab_gap_eV": 3.702, "highest_filled_state_shares": {"O": 0.95, "Si": 0.0, "Hf": 0.05, "Na": 0.0, "La": 0.0}, "lowest_empty_state_shares": {"O": 0.62, "Si": 0.13, "Hf": 0.11, "Na": 0.08, "La": 0.05}, "threshold_shift_V": -1.856, "largest_force_left_eV_per_angstrom": 0.093, "dopants": {"La": {"effective_coordination_number": 5.76, "oxygen_bond_angstrom": 2.441, "share_of_its_oxygens_on_Si": 0.3, "share_of_its_oxygens_on_Hf": 0.8}, "Na": {"effective_coordination_number": 4.03, "oxygen_bond_angstrom": 2.393, "share_of_its_oxygens_on_Si": 0.82, "share_of_its_oxygens_on_Hf": 0.35}}, "Si_O_Si_bridges": 44, "oxygens_on_one_Si": 9, "O_O_bonds": 0}, "structure_from_the_learned_potentials": {"cell_angstrom": [10.5, 10.5, 29.0], "elements": "O O Si O Si O O O O O Si Si O O O O O O O Si O O Si O O O O O Si O O O O Si O Si O Si O O Si O O O Si O O O Si O Si Si Si Si Si O O O O O O O O O Si Si Si Si O Si O Si O O O Hf O O O O O O O Hf Hf O O O O O Hf Hf O O O O O O Hf Hf O O Hf O Hf O O Hf Hf O Hf Hf O O Hf O Hf O O Hf O O O O O O Hf O Hf O O Hf O O O Hf O Hf Hf O O Hf Hf O Na O O La O Na O Na La O La O O O Na La", "tags": "1110110010000111110001001100101010111010100110110100000000110000011111112122121211122221112122111121111112211221122212222121222211221112112221121111111111111111", "positions_angstrom": [[2.861, 4.02, 13.277], [10.17, 4.572, 9.52], [2.282, 0.506, 9.566], [2.556, 7.418, 8.779], [0.22, 1.929, 11.333], [4.753, 5.843, 14.767], [2.048, 0.667, 7.952], [3.734, 3.728, 6.018], [1.639, 9.547, 9.937], [0.396, 8.59, 7.734], [4.088, 7.032, 8.429], [5.14, 9.681, 6.899], [4.251, 5.845, 7.341], [4.259, 2.201, 11.965], [5.472, 10.5, 12.462], [7.066, 4.985, 12.956], [0.316, 7.279, 10.052], [1.321, 5.805, 12.136], [7.866, 5.01, 7.629], [4.957, 4.532, 6.703], [5.914, 10.472, 8.101], [8.235, 10.478, 9.376], [1.022, 4.642, 8.592], [4.654, 8.32, 7.639], [6.444, 1.494, 10.549], [6.306, 8.928, 10.22], [7.579, 8.41, 7.93], [7.849, 2.363, 8.369], [6.051, 4.963, 14.384], [9.134, 9.117, 5.857], [0.562, 3.286, 12.137], [1.551, 3.405, 7.68], [7.099, 4.217, 10.069], [1.189, 8.236, 9.082], [0.461, 9.534, 14.49], [0.384, 5.682, 10.698], [9.44, 1.206, 14.499], [7.139, 3.821, 8.449], [4.948, 7.848, 12.272], [9.204, 5.132, 5.486], [1.3, 4.437, 13.055], [6.347, 9.361, 5.824], [3.873, 10.435, 6.226], [1.896, 5.173, 9.83], [0.356, 0.613, 13.978], [7.524, 7.031, 5.743], [4.969, 4.654, 11.661], [0.394, 0.684, 12.354], [2.306, 0.413, 6.368], [1.348, 1.675, 10.192], [7.704, 5.474, 6.081], [7.001, 9.549, 8.924], [0.225, 5.644, 5.874], [2.143, 3.384, 6.138], [7.676, 8.526, 6.304], [5.615, 3.677, 7.92], [6.231, 4.824, 5.674], [2.024, 1.841, 5.635], [4.756, 6.809, 9.848], [9.17, 1.963, 10.763], [0.423, 7.21, 5.418], [0.58, 5.734, 7.468], [1.295, 9.807, 5.703], [1.266, 4.502, 5.309], [0.193, 8.676, 6.143], [5.695, 7.608, 10.897], [6.539, 5.013, 11.381], [7.93, 1.518, 9.81], [9.446, 5.786, 11.508], [5.017, 0.961, 11.248], [3.837, 0.491, 10.152], [4.306, 3.59, 12.742], [9.268, 6.829, 21.856], [3.812, 0.491, 16.671], [7.518, 9.582, 23.63], [5.771, 8.293, 23.25], [1.947, 7.723, 16.116], [2.273, 4.309, 21.666], [2.026, 2.571, 18.544], [4.022, 1.899, 23.688], [9.597, 2.617, 19.248], [7.281, 3.584, 18.743], [7.381, 8.805, 17.619], [9.275, 3.05, 23.254], [0.52, 0.465, 22.156], [5.776, 4.301, 21.669], [0.524, 1.899, 23.683], [7.663, 8.363, 13.705], [0.518, 0.088, 20.022], [0.611, 5.344, 19.99], [9.269, 8.294, 23.248], [7.349, 6.769, 16.859], [4.016, 9.583, 23.624], [7.52, 7.141, 23.676], [3.748, 0.364, 19.857], [9.181, 0.77, 17.483], [3.944, 5.68, 20.034], [4.156, 8.44, 17.758], [7.52, 5.71, 22.15], [5.494, 9.731, 16.844], [5.957, 0.986, 17.925], [9.377, 7.271, 15.883], [5.782, 4.861, 19.428], [5.941, 7.877, 15.8], [2.406, 4.568, 19.244], [4.017, 7.143, 23.676], [4.02, 4.338, 23.622], [0.365, 6.592, 17.175], [0.439, 1.261, 18.525], [0.516, 9.584, 23.62], [4.019, 5.712, 22.15], [2.249, 9.861, 15.716], [7.533, 5.709, 20.113], [7.524, 1.897, 23.691], [4.021, 0.465, 22.162], [0.522, 4.34, 23.617], [7.762, 1.608, 18.66], [5.774, 9.552, 21.671], [2.271, 6.831, 21.852], [5.775, 3.047, 23.256], [2.273, 1.579, 21.868], [4.386, 3.455, 18.895], [5.77, 6.825, 21.86], [10.451, 4.65, 17.567], [2.268, 9.555, 21.666], [9.273, 4.304, 21.666], [2.273, 3.051, 23.252], [5.773, 1.576, 21.875], [3.895, 6.996, 16.379], [1.442, 10.306, 17.491], [9.271, 1.58, 21.87], [7.522, 0.462, 22.163], [0.373, 7.939, 18.636], [1.677, 1.143, 14.765], [8.818, 6.42, 18.21], [2.269, 8.295, 23.245], [6.483, 10.409, 15.188], [3.941, 1.573, 18.389], [0.519, 5.714, 22.144], [7.525, 4.338, 23.624], [9.264, 9.554, 21.669], [9.253, 4.627, 19.315], [5.779, 8.971, 13.841], [0.521, 7.144, 23.672], [2.766, 7.451, 11.92], [2.555, 5.792, 17.649], [7.722, 0.295, 20.044], [2.369, 8.876, 19.416], [5.703, 5.998, 17.744], [8.636, 6.493, 9.381], [3.962, 8.945, 14.997], [7.031, 1.657, 13.826], [9.102, 6.39, 13.592], [7.297, 5.263, 15.382], [8.78, 9.658, 15.625], [0.412, 4.778, 14.334], [6.914, 6.559, 11.017], [5.392, 3.472, 14.005], [10.347, 3.181, 15.743], [8.794, 8.574, 19.598]]}, "structure_after_r2SCAN": {"cell_angstrom": [10.5, 10.5, 29.0], "elements": "O O Si O Si O O O O O Si Si O O O O O O O Si O O Si O O O O O Si O O O O Si O Si O Si O O Si O O O Si O O O Si O Si Si Si Si Si O O O O O O O O O Si Si Si Si O Si O Si O O O Hf O O O O O O O Hf Hf O O O O O Hf Hf O O O O O O Hf Hf O O Hf O Hf O O Hf Hf O Hf Hf O O Hf O Hf O O Hf O O O O O O Hf O Hf O O Hf O O O Hf O Hf Hf O O Hf Hf O Na O O La O Na O Na La O La O O O Na La", "tags": "1110110010000111110001001100101010111010100110110100000000110000011111112122121211122221112122111121111112211221122212222121222211221112112221121111111111111111", "positions_angstrom": [[2.81, 3.913, 13.294], [10.193, 4.573, 9.533], [2.265, 0.505, 9.561], [2.556, 7.418, 8.779], [0.221, 1.949, 11.304], [4.689, 5.708, 14.651], [2.048, 0.667, 7.952], [3.734, 3.728, 6.018], [1.592, 9.566, 9.92], [0.396, 8.59, 7.734], [4.088, 7.032, 8.429], [5.14, 9.681, 6.899], [4.251, 5.845, 7.341], [4.184, 2.132, 11.921], [5.477, 10.467, 12.401], [7.019, 4.788, 12.93], [0.307, 7.267, 10.018], [1.428, 5.802, 12.105], [7.866, 5.01, 7.629], [4.957, 4.532, 6.703], [5.914, 10.472, 8.101], [8.226, 10.48, 9.382], [1.022, 4.642, 8.592], [4.654, 8.32, 7.639], [6.426, 1.504, 10.529], [6.328, 8.869, 10.203], [7.579, 8.41, 7.93], [7.849, 2.363, 8.369], [5.991, 4.811, 14.344], [9.134, 9.117, 5.857], [0.536, 3.315, 12.1], [1.551, 3.405, 7.68], [7.078, 4.23, 10.055], [1.189, 8.236, 9.082], [0.494, 9.427, 14.328], [0.461, 5.708, 10.693], [9.395, 1.061, 14.415], [7.139, 3.821, 8.449], [4.832, 7.833, 12.185], [9.204, 5.132, 5.486], [1.296, 4.447, 13.017], [6.347, 9.361, 5.824], [3.873, 10.435, 6.226], [1.931, 5.17, 9.797], [0.338, 0.526, 13.915], [7.524, 7.031, 5.743], [4.902, 4.578, 11.656], [0.432, 0.699, 12.306], [2.306, 0.413, 6.368], [1.353, 1.704, 10.164], [7.704, 5.474, 6.081], [7.001, 9.549, 8.924], [0.225, 5.644, 5.874], [2.143, 3.384, 6.138], [7.676, 8.526, 6.304], [5.615, 3.677, 7.92], [6.231, 4.824, 5.674], [2.024, 1.841, 5.635], [4.877, 6.712, 9.754], [9.163, 1.97, 10.756], [0.423, 7.21, 5.418], [0.58, 5.734, 7.468], [1.295, 9.807, 5.703], [1.266, 4.502, 5.309], [0.193, 8.676, 6.143], [5.666, 7.561, 10.875], [6.462, 4.949, 11.382], [7.924, 1.518, 9.809], [9.532, 5.784, 11.528], [4.996, 0.929, 11.206], [3.83, 0.461, 10.102], [4.243, 3.5, 12.726], [9.213, 6.638, 21.716], [3.82, 0.35, 16.496], [7.464, 9.391, 23.49], [5.716, 8.102, 23.11], [1.91, 7.55, 15.946], [2.218, 4.118, 21.527], [1.96, 2.399, 18.36], [3.968, 1.708, 23.549], [9.57, 2.442, 19.055], [7.225, 3.412, 18.61], [7.312, 8.658, 17.527], [9.22, 2.859, 23.114], [0.465, 0.274, 22.016], [5.722, 4.11, 21.53], [0.469, 1.708, 23.543], [7.596, 8.259, 13.618], [0.437, -0.144, 19.888], [0.562, 5.149, 19.852], [9.214, 8.103, 23.109], [7.257, 6.656, 16.813], [3.961, 9.392, 23.484], [7.465, 6.95, 23.537], [3.696, 0.191, 19.704], [9.156, 0.441, 17.435], [3.876, 5.515, 19.893], [4.076, 8.332, 17.578], [7.465, 5.519, 22.01], [5.503, 9.614, 16.798], [5.91, 0.851, 17.845], [9.32, 7.179, 15.771], [5.727, 4.678, 19.32], [5.849, 7.761, 15.69], [2.355, 4.38, 19.123], [3.963, 6.952, 23.536], [3.966, 4.148, 23.482], [0.331, 6.42, 17.012], [0.404, 1.042, 18.407], [0.461, 9.393, 23.481], [3.964, 5.521, 22.01], [2.246, 9.728, 15.622], [7.477, 5.522, 19.963], [7.47, 1.706, 23.551], [3.966, 0.274, 22.022], [0.467, 4.149, 23.478], [7.744, 1.447, 18.526], [5.719, 9.361, 21.532], [2.216, 6.641, 21.712], [5.72, 2.856, 23.117], [2.218, 1.388, 21.728], [4.322, 3.27, 18.796], [5.715, 6.634, 21.72], [10.419, 4.491, 17.419], [2.213, 9.364, 21.526], [9.218, 4.113, 21.527], [2.218, 2.86, 23.112], [5.719, 1.385, 21.735], [3.839, 6.814, 16.285], [1.486, 10.124, 17.418], [9.216, 1.389, 21.73], [7.467, 0.271, 22.023], [0.402, 7.748, 18.476], [1.594, 1.079, 14.787], [8.785, 6.266, 18.068], [2.214, 8.104, 23.106], [6.429, 10.295, 15.119], [3.868, 1.412, 18.248], [0.465, 5.523, 22.005], [7.47, 4.147, 23.485], [9.21, 9.364, 21.53], [9.196, 4.456, 19.166], [5.712, 8.893, 13.761], [0.466, 6.953, 23.532], [2.646, 7.599, 12.87], [2.52, 5.621, 17.51], [7.671, 0.159, 19.913], [2.381, 8.637, 19.315], [5.61, 5.864, 17.64], [8.618, 6.45, 9.493], [3.821, 8.78, 14.692], [7.017, 1.556, 13.763], [8.97, 6.25, 13.574], [7.211, 5.131, 15.353], [8.729, 9.508, 15.463], [0.427, 4.794, 14.309], [6.872, 6.511, 11.145], [5.327, 3.326, 13.985], [10.854, 3.038, 15.689], [8.873, 8.516, 19.412]]}, "run_times": ["melt and quench of 2 cells with the learned potential PET-MAD, 64 runs (160 atoms): 2,275 to 6,032 s each on 4 vCPUs (AMD EPYC, Intel Xeon).", "r²SCAN relaxation, 125 runs (160 atoms): 146 to 963 s each on 16 vCPUs (AMD EPYC, Intel Xeon).", "HSE06 single point, 4 runs (160 atoms): 442 to 851 s each on 16 vCPUs (AMD EPYC, Intel Xeon)."]}